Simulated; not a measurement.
{"formula": "LaFeRuGe2", "space_group": "I-4m2", "property": "plasma frequency and Fermi velocity", "method": {"name": "r²SCAN", "program": "The DFT code and BoltzTraP2 26.3.1", "known_error": "In our tests on 28 metals, its plasma frequencies missed the measured ones by 13% in the median and were mostly too high, most of all in the magnets Fe and FeSn, at 1.7 and 2.6 times the measured."}, "notes": ["BoltzTraP2 interpolated the bands from 314 irreducible k-points. The sums over the Fermi surface are at 300 K, without spin–orbit coupling, averaged over magnetic domains. The plasma frequency is Drude's, unscreened. All electrons are taken to have one mean free path λ, which isn't calculated. Correlations that make electrons heavier are left out.", "These are the figures of the magnetic order that is given, and can change much with that order.", "The remaining notes are on the crystal's structure and ground state.", "r²SCAN puts the magnetic metals Cr, Fe and Co too low in energy beside many of their compounds, so one that has been made can seem unstable, most of all where that element is among its competing phases.", "r²SCAN can give a metal moments that are too large, or that the real one lacks, and can choose the wrong order."], "caution": "The crystal's structure or ground state is in some doubt; see the notes after the results.", "values": {"plasma_frequency_eV": 2.21, "rms_fermi_velocity_1e5_m_per_s": 2.6, "resistivity_times_mean_free_path_1e-16_ohm_m2": 28.2, "lowest_plasma_frequency_eV": 2.18, "highest_plasma_frequency_eV": 2.23, "resistivity_times_mean_free_path_along_best_axis_1e-16_ohm_m2": 27.3, "resistivity_times_mean_free_path_along_worst_axis_1e-16_ohm_m2": 30.4}, "structure": {"cell": {"a": 4.105, "c": 10.953}, "sites": [["La", "2a", 0, 0, 0], ["Fe", "2c", 0, 0.5, 0.25], ["Ru", "2d", 0, 0.5, 0.75], ["Ge", "4e", 0, 0, 0.3741]], "relaxed_in": "r²SCAN", "starting_structure": "a calculated one from the Alexandria database"}, "ground_state": {"method": "r²SCAN", "program": "dft", "energy_above_hull_meV_per_atom": 51, "magnetic_order": "antiferromagnetic"}, "notes_on_the_results": {"notes": ["The plasma frequency is 2.23 eV in the ab plane and 2.18 along c, with a root mean square of 2.21. On their own k-mesh, these sums have 0.51 states per eV and atom at the Fermi level.", "The resistivity times λ is 27.3 × 10⁻¹⁶ Ω m² in the ab plane and 30.4 along c, with a harmonic mean of 28.2.", "The remaining notes are on the crystal's structure and ground state.", "In its magnetic order, a distortion strains the crystal by up to 0.4%, which is averaged out in the structure that is given."]}, "run_times": {"this_property": ["r²SCAN single point with band energies, 3 runs (10 atoms, 540 k-points, spin-polarised): from 44 s (bands at 134 k-points) to 73 s (bands at 320 k-points) on 16 vCPUs (AMD EPYC), summing to 2.7 min.", "BoltzTraP2, band interpolation and Boltzmann transport, 2 runs (10 atoms, 12 bands): 4 s (134 irreducible k-points) and 4 s (314 irreducible k-points) on 4 vCPUs (AMD EPYC).", "Together these used 44 vCPU-minutes."]}}